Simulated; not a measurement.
{"formula": "C15H19CuN3O2", "space_group": "P-1", "property": "effective masses", "method": {"name": "r²SCAN+rVV10 without spin–orbit coupling or phonons, as the bare bands' conductivity masses, averaged over each edge's carriers at 300 K", "program": "The DFT code and BoltzTraP2 26.3.1"}, "notes": ["A carrier's mass is the harmonic mean over directions.", "The distance to the next band is the least at one k-point, among the states within 0.1 eV of the edge.", "The moments are held in their order, which a real crystal may have lost at 300 K. Another order, even of nearly the same energy, can halve or double a heavy mass.", "Values are capped at 50 mₑ. A heavier mass is only rough, and the interpolation's noise can make it far too light.", "Coordinates of k are in the reciprocal axes of the conventional cell.", "The remaining notes are on the crystal's structure and ground state.", "r²SCAN binds monovalent Cu in oxides too weakly against divalent Cu and the metal, by about 0.1 eV for each Cu atom in our test against measurement. So it makes Cu₂O unstable against CuO and Cu, though the real one is stable.", "Without a U, the gap in r²SCAN+rVV10 of a compound with moments on an open d shell can be several times too narrow.", "r²SCAN+rVV10 can choose the wrong magnetic order, or give one to a crystal that really has none."], "caution": "Some of these results are doubtful; see the notes after them.", "structure": {"cell": {"a": 7.541, "b": 9.36, "c": 10.299, "alpha": 91.84, "beta": 108.12, "gamma": 100.06}, "sites": [["N", "2i", 0.0934, 0.2846, 0.425], ["N", "2i", 0.232, 0.4998, 0.6101], ["N", "2i", 0.2341, 0.3884, 0.2414], ["H", "2i", 0.0324, 0.913, 0.7013], ["H", "2i", 0.0614, 0.7234, 0.9836], ["H", "2i", 0.0716, 0.9093, 0.957], ["H", "2i", 0.0572, 0.6681, 0.2329], ["H", "2i", 0.1065, 0.4999, 0.8184], ["H", "2i", 0.1298, 0.758, 0.759], ["H", "2i", 0.1159, 0.1856, -0.0072], ["H", "2i", 0.1554, 0.8491, 0.3754], ["H", "2i", 0.1334, 0.9409, 0.5214], ["H", "2i", 0.1885, 0.3342, 0.8434], ["H", "2i", 0.2314, 0.0263, 0.2262], ["H", "2i", 0.2713, 0.8029, 0.5412], ["H", "2i", 0.2795, 0.4088, 0.0554], ["H", "2i", 0.3672, 0.1633, 0.3625], ["H", "2i", 0.3645, -0.0185, 0.7782], ["H", "2i", 0.3904, 0.6142, 0.9722], ["H", "2i", 0.3999, 0.1721, 0.2012], ["H", "2i", 0.4205, 0.0972, 0.5789], ["H", "2i", 0.4562, 0.1264, 1.0043], ["Cu", "2i", 0.2709, 0.4596, 0.4296], ["C", "2i", 0.0032, 0.2048, 0.2921], ["C", "2i", 0.0249, 0.2775, 0.5262], ["C", "2i", 0.025, 0.1955, 0.0556], ["C", "2i", 0.0849, 0.3885, 0.7737], ["C", "2i", 0.1146, 0.3903, 0.6378], ["C", "2i", 0.142, 0.836, 0.4766], ["C", "2i", 0.1393, 0.2333, 0.207], ["C", "2i", 0.3, 0.4606, 0.1569], ["C", "2i", 0.2937, 0.1422, 0.2522], ["C", "2i", 0.3967, 0.6102, 0.1827], ["C", "2i", 0.4333, 0.678, 0.071], ["C", "2i", 0.4286, 0.0962, 0.7893], ["C", "2i", 0.454, 0.6917, 0.3141], ["C", "2i", 0.4601, 0.1598, 0.6774], ["C", "2i", 0.4808, 0.1772, 0.9167], ["O", "2i", 0.3226, 0.6057, 0.6992], ["O", "2i", 0.434, 0.6384, 0.4254]], "relaxed_in": "r²SCAN+rVV10", "starting_structure": "a measured one from the Crystallography Open Database"}, "values": {"electron_mass_mₑ": "over 50", "electron_masses_by_direction_mₑ": {"at 4° from c": "over 50", "at 29° from [1−10]": "over 50", "at 20° from the normal to the ac plane": "over 50"}, "electron_density_of_states_mass_mₑ": 18, "effective_density_of_conduction_states_at_300_K_per_cm3": 1.9e+21, "conduction_bottom_at": "zone-boundary point k = (0, 0.5, −0.5)", "distance_to_the_next_conduction_band_of_its_spin_eV": 0.29, "hole_mass_mₑ": "over 50", "hole_masses_by_direction_mₑ": {"at 3° from [110]": "over 50", "at 21° from [011]": "over 50", "at 24° from [1−11]": "over 50"}, "hole_density_of_states_mass_mₑ": 20, "effective_density_of_valence_states_at_300_K_per_cm3": 2.3e+21, "valence_top_at": "zone-boundary point k = (0, 0.5, −0.5)", "distance_to_the_next_valence_band_of_its_spin_eV": 0.77}, "ground_state": {"method": "r²SCAN+rVV10", "program": "dft", "energy_above_hull_meV_per_atom": 210, "magnetic_order": "antiferromagnetic"}, "notes_on_the_results": {"notes": ["Electrons, whose edge lies at the zone-boundary point k = (0, 0.5, −0.5): 89 mₑ at 4° from c, 450 at 29° from [1−10] and 590 at 20° from the normal to the ac plane, with a harmonic mean of 200. Their density-of-states mass, with all bands and valleys, is 17.9 mₑ. At the edge's own wavevector, the next band of its spin lies 0.36 eV higher. Among the states within 0.1 eV of the edge, that vertical distance falls to about 0.29 eV.", "Holes, whose edge lies at the zone-boundary point k = (0, 0.5, −0.5): 240 mₑ at 3° from [110], 1100 at 21° from [011] and 3800 at 24° from [1−11], with a harmonic mean of 560. Their density-of-states mass, with all bands and valleys, is 20.2 mₑ. At the edge's own wavevector, the next band of its spin lies 0.83 eV lower. Among the states within 0.1 eV of the edge, that vertical distance falls to about 0.77 eV.", "HSE06 puts the conduction bottom at zone-boundary point k = (−0.5, 0.5, 0.5), so the electrons' masses may differ from these.", "The gap of these bands, 1.31 eV, is well under HSE06's, 2.79, but HSE06 can overstate the gaps of such compounds, so either may be the nearer.", "The remaining notes are on the crystal's structure and ground state.", "Its volume ends 6% smaller than in the measured structure from which it began. The calculation leaves out thermal and zero-point expansion."], "on_the_method": {"known_error": "We have no test on magnets or on crystals of molecules or on bands as narrow as its electrons' and holes', whose masses depend strongly on the functional, and whose real carriers often hop as small polarons."}}, "run_times": {"this_property": ["r²SCAN+rVV10 single point with band energies, 5 runs (80 atoms, 75 k-points, spin-polarised): from 1.9 min (bands at 1 k-point) to 6.9 min (bands at 320 k-points) on 16 vCPUs (AMD EPYC), summing to 20 min.", "BoltzTraP2, band interpolation and Boltzmann transport (80 atoms, 10 bands, 46 irreducible k-points): 3 s on 4 vCPUs (Intel Xeon).", "Together these used 5.4 vCPU-hours."]}}